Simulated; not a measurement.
{"formula": "Mg4ZrN4", "space_group": "P-1", "property": "orbital make-up of the electronic states", "method": {"name": "r²SCAN, with Löwdin's projections of the states", "program": "our DFT code", "known_error": "In our tests on 61 crystals, our DFT code and VASP agreed within 0.05 eV on a centre and 1 point on a share nine times in ten, but another choice of orbitals often changes a share by 10 to 60% of itself, and typically moves a centre by 0.1 eV, or by 0.3 for an early metal's d and 0.7 for a metal's p."}, "notes": ["Our DFT code projects the states on free atoms' orbitals, made orthogonal by Löwdin's method, and our own script averages over energy, so counts and shares are approximate.", "A shell's centre is the mean energy of the middle 80% of its filled states, over all its element's atoms, and its marks are the means around their 10% and 90% points. Its count includes its share of the bonds, so a formally empty shell has one too.", "What a shell has below the lowest energy that is counted, as in the 2s bands of N, O and F, is left out, so its count can be short.", "Energies are from the valence-band top, and states are counted down to −12 eV. A shell may have gaps between its marks, so its centre is a mean and needn't be a level. Weight in a distant band can pull a mark far out, and the centre too.", "The shares of the highest filled and the lowest empty state are means over any states that are degenerate with them. Those within 0.3 eV can differ, since a flatter band nearby can outweigh that state.", "The remaining notes are on the crystal's structure and ground state.", "The gap in r²SCAN is typically 20 to 30% too narrow, by our tests."], "caution": "Some of these results are doubtful; see the notes after them.", "values": {"filled_shells": {"Zr 4d": {"electrons_per_atom": 2.3, "centre_eV": -2.47, "lower_mark_eV": -4.0, "upper_mark_eV": -1.0}, "N 2p": {"electrons_per_atom": 4.7, "centre_eV": -1.78, "lower_mark_eV": -3.7, "upper_mark_eV": -0.4}}, "shares_within_0.3_eV_of_the_valence_band_top_percent": {"N 2p": 91, "Zr 4d": 4, "the rest": 5}, "shares_within_0.3_eV_of_the_conduction_band_bottom_percent": {"N 2p": 9, "Zr 4d": 6, "the rest": 85}, "shares_of_the_highest_filled_state_percent": {"N 2p": 92, "Zr 4d": 3, "the rest": 5}, "shares_of_the_lowest_empty_state_percent": {"N 2p": 6, "Zr 4d": 4, "the rest": 90}}, "structure": {"cell": {"a": 5.596, "b": 5.639, "c": 8.385, "alpha": 70.53, "beta": 81.18, "gamma": 67.37}, "sites": [["Mg", "2i", 0.2175, 0.3341, 0.2824], ["Mg", "2i", 0.2402, 0.5535, 0.9287], ["Mg", "2i", 0.2445, 0.9963, 0.0808], ["Mg", "2i", 0.2572, 0.7359, 0.5003], ["Zr", "2i", 0.2306, 0.1092, 0.7172], ["N", "2i", 0.0056, 0.0846, 0.3043], ["N", "2i", 0.0219, 0.3168, 0.8826], ["N", "2i", 0.3465, 0.3388, 0.4947], ["N", "2i", 0.4952, 0.8009, 0.8993]], "relaxed_in": "r²SCAN", "starting_structure": "a calculated one from the Materials Project"}, "ground_state": {"method": "r²SCAN", "program": "our DFT code", "energy_above_hull_meV_per_atom": 115, "magnetic_order": "none"}, "notes_on_the_results": {"notes": ["The rest of the states lies in shells that aren't named, such as most elements' outer s, or in no orbital, as between the atoms. At the conduction-band bottom it is so large that the named shells are a poor description. Most metals' empty p shells aren't projected on, so their neighbours' counts and shares take in part of that weight."]}, "run_times": {"this_property": ["Our DFT code, r²SCAN single point with density of states (18 atoms, 100 k-points, 847-point k-mesh for the density of states): 38 s on 16 vCPUs (AMD EPYC)."]}}